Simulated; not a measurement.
{"formula": "BaLa2Co3O9", "space_group": "P-3", "property": "magnetic ground state among collinear orders", "method": {"name": "r²SCAN+U (U = 2.3 eV on Co)", "program": "dft", "known_error": "On oxides and halides with a U in our tests, it told rightly whether a magnet has a net moment or is an antiferromagnet in 158 of 184, missed measured ordered moments by 0.3 μB on average, and gave an order to 10 of 11 that really have none. Its competing phases and elements may have used any of our builds. Put on one zero, their energies agreed within 0.13 meV per atom in nine of ten, but about one magnetic run in fifty ended in another state."}, "notes": ["The moments are spins alone, and a site's is that within a sphere whose radius is about 0.4 of its atom's shortest bond.", "A label such as Co1 counts that element's sites, in the structure's order.", "The polarisation is averaged over about 0.1 eV.", "With a U, an order of the d orbitals can distort a crystal far more than it really does."], "caution": "Some of these results are doubtful; see the notes after them.", "structure": {"cell": {"a": 5.487, "c": 6.685}, "sites": [["Ba", "1a", 0, 0, 0], ["La", "2d", "1/3", "2/3", 0.3337], ["Co", "1b", 0, 0, 0.5], ["Co", "2d", "1/3", "2/3", 0.8333], ["O", "3e", 0.5, 0, 0], ["O", "6g", 0.1375, 0.3415, 0.6535]], "relaxed_in": "r²SCAN+U (U = 2.3 eV on Co)", "starting_structure": "a calculated one from the Materials Project"}, "values": {"magnetic_order": "ferromagnetic", "kind_of_order_is_decided_in_this_method": true, "net_moment_μB_per_formula_unit": 5.0, "magnetisation_T": 0.33, "site_moments_μB": {"Co1": 1.71, "Co2": 1.91, "O1": -0.13, "O2": -0.09}, "spin_polarisation_at_fermi_level_percent": 77, "whole_band_gap_of_the_insulating_spin_eV": 1.86, "list_of_orders": [{"order": "parallel spins", "energy_meV_per_magnetic_atom": 0}, {"order": "spins opposed in half of the Co1–Co2 pairs at 3.87 Å, none of the Co2–Co2 pairs at 3.87 Å and all at 5.47 Å", "energy_meV_per_magnetic_atom": 76}, {"order": "spins opposed in 1/3 of the Co1–Co2 pairs at 3.87 Å, 1/3 of the Co2–Co2 pairs at 3.87 Å and 2/3 at 5.47 Å", "energy_meV_per_magnetic_atom": 95}]}, "ground_state": {"method": "r²SCAN+U", "program": "dft", "energy_above_hull_meV_per_atom": 48}, "notes_on_the_results": {"notes": ["By their coarse meshes of k-points, the list's energies can be several meV off.", "The crystal's relaxation began in space group C2/m with 30 atoms in the primitive cell, and didn't keep that symmetry, though it ended within 0.03 Å of some that it had lacked.", "The pairs that O bridges at over 140° are Co–O–Co at 3.87 Å (167 to 180°).", "This is the lowest state found from 26 collinear starts. The list's distances and energies, per Co, are from rougher runs with fewer k-points, on the structure relaxed from parallel spins. With the two compared states relaxed and with the full k-points, the best other state (spins opposed in all of the Co1–Co2 pairs at 3.87 Å, all of Co2–Co2 at 3.87 Å and none at 5.47 Å) lies 25 meV per Co higher. The list leaves out further states, from +120 up.", "The best other state has relaxed into a structure that differs from the ground state's by a strain of up to 1.6% and shifts of up to 0.17 Å. A start with parallel spins that is relaxed from there reaches no clearly lower form.", "The electrons with a U may settle in several states, and this is the lowest that a search found in this cell. The orbitals with a U have less symmetry than the starting structure, and the atoms were free to follow. A run that starts from free atoms' orbitals, with high parallel spins, ends instead in another metallic state with moments of 2.8 μB. That lies 28 meV per atom above the lowest state that a search of the orbitals finds, with both on a starting guess that a learned potential had relaxed and DFT hadn't.", "It is a half-metal, with its gap in the minority spin. The polarisation's average reaches an edge of that gap, so the polarisation isn't a half-metal's 100% in the other spin, and the crystal may only be near one.", "The crystal comes out as a metal with its U, which suits insulators: a U favours moments, and an order of charges or orbitals that would open a gap can be missed."]}}